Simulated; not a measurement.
{"formula": "V2AlC", "space_group": "P6_3/mmc", "property": "surface energy and work function", "of": {"face": "(1 0 -1 1)", "termination": "half a plane of C, with Al at 0.20 Å beneath it as cut"}, "method": {"name": "r²SCAN on a slab", "program": "dft", "known_error": "In our r²SCAN tests, work functions were 0.2 eV too low on average and up to 0.7 (37 faces of 16 crystals), and five elements' mean surface energies within 21% of measurement; compounds' are untested."}, "notes": ["The surface stress is rough: in our test on one face of a metal, it went from 0.8 to 1.9 N/m with the mesh and the thickness.", "The cut leaves half of one plane on each side, and a face that ends in a whole plane can have very different values.", "The cut breaks 28.6 V–V (2.80 to 2.89 Å), 13.0 V–C (2.01 Å), 10.4 Al–Al (2.89 Å) and 10.4 V–Al (2.72 Å) bonds per nm², for the two new faces together.", "The slab is bare and stoichiometric. A learned potential (PET-OMat) chose its cut and starting positions, from which r²SCAN relaxed it. A reconstruction may have been missed, and no other thickness was tried."], "values": {"surface_energy_J_per_m2": 2.64, "work_function_eV": 4.52, "tensile_surface_stress_averaged_over_directions_N_per_m": 1.3, "outer_atoms_move_out_from_slab_middle_A": {"C": -0.15}}, "structure": {"cell": {"a": 2.885, "c": 13.117}, "sites": [["V", "4f", "1/3", "2/3", 0.5856], ["Al", "2c", "1/3", "2/3", 0.25], ["C", "2a", 0, 0, 0]], "relaxed_in": "r²SCAN", "starting_structure": "a calculated one from the Materials Project", "slab": {"atoms": 80, "thickness_A": 12.3, "surface_cell": {"a": 5.77, "b": 13.43, "gamma": 83.8}}}, "ground_state": {"method": "r²SCAN", "program": "dft", "energy_above_hull_meV_per_atom": 0, "magnetic_order": "none"}, "notes_on_the_results": {"notes": ["Another cut of this face gives 2.74 J/m², as the mean of its two sides."]}, "run_times": {"this_property": ["The learned potential PET-OMat, first guess at the structure, which DFT may not use (8 atoms): 9 s on 4 vCPUs (AMD EPYC).", "The learned potential PET-OMat, screening and relaxations of candidate slabs, 3 runs (at most 112 atoms): from 48 s (1 face) to 2.3 min (13 faces) on 16 vCPUs (AMD EPYC), summing to 3.9 min.", "r²SCAN relaxation in a fixed cell (8 atoms, 169 k-points, cell with vacuum, 4 steps): 23 s on 4 vCPUs (AMD EPYC).", "r²SCAN relaxation in a fixed cell, 3 runs (cell with vacuum): from 2.1 min (40 atoms, 39 k-points, 5 steps) to 13 min (80 atoms, 21 k-points, 7 steps) on 16 vCPUs, summing to 25 min.", "r²SCAN single point, 4 runs (8 atoms): from 11 s (1,805 k-points) to 3.7 min (2,565 k-points) on 4 vCPUs, summing to 5.7 min.", "r²SCAN single point, 4 runs: from 67 s (40 atoms, 95 k-points, cell with vacuum) to 6.9 min (80 atoms, 50 k-points, cell with vacuum) on 16 vCPUs, summing to 12 min.", "Together these used 11 vCPU-hours.", "These runs were for 4 cuts of its faces together."]}}